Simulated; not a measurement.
{"formula": "Sc5Sn2Si2", "space_group": "Cmce", "property": "Bader charges", "method": {"name": "r²SCAN, with Bader's analysis of the density", "program": "our DFT code", "known_error": "In our tests on over 100 crystals, our DFT code's and VASP's mean charges of an element differed by 0.01 e in the median, and by about 0.3 e at most, in perchlorates, where our DFT code's match a calculation with all the electrons."}, "notes": ["Sites are numbered by element in the order of the structure's list, and are given only where an element's atoms differ by 0.05 e or more.", "A Bader charge is not an oxidation state: in a salt it's usually smaller, and in an alloy it also counts how the atoms share the space.", "Our own script averages the atoms' charges, and gives any maximum of the density on a bond between two like atoms of a non-metal or metalloid to those atoms.", "Electrons between the atoms, as in an electride, count as an atom's unless the density has a maximum there.", "The values leave out spin–orbit coupling."], "values": {"mean_charges_e": {"Sc": 1.47, "Sn": -1.71, "Si": -1.97}, "charges_of_unlike_sites_e": {"Sc1": 1.43, "Sc2": 1.48}, "mean_basin_volumes_Å3": {"Sc": 12.3, "Sn": 37.3, "Si": 28.5}}, "structure": {"cell": {"a": 14.335, "b": 7.375, "c": 7.302}, "sites": [["Sc", "4a", 0, 0, 0], ["Sc", "16g", 0.1249, 0.1715, 0.3281], ["Sn", "8d", 0.2132, 0, 0], ["Si", "8f", 0, 0.1267, 0.6267]], "relaxed_in": "r²SCAN", "starting_structure": "a calculated one from the Alexandria database"}, "ground_state": {"method": "r²SCAN", "program": "our DFT code", "energy_above_hull_meV_per_atom": 21, "magnetic_order": "none"}, "run_times": {"this_property": ["Our DFT code, r²SCAN single point with Bader charges (18 atoms, 256 k-points): 21 s on 16 vCPUs (AMD EPYC)."]}}